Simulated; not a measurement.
{"formula": "BaMn(PO4)2", "space_group": "C2/m", "property": "magnetic ground state among collinear orders", "method": {"name": "r²SCAN+U (U = 1.7 eV on Mn)", "program": "dft", "known_error": "On oxides and halides with a U in our tests, it told rightly whether a magnet has a net moment or is an antiferromagnet in 158 of 184, missed measured ordered moments by 0.3 μB on average, and gave an order to 10 of 11 that really have none. Its competing phases and elements may have used one too. Put on one zero, their energies agreed within 0.13 meV per atom in nine of ten, but about one magnetic run in fifty ended in another state."}, "notes": ["The moments are spins alone, and a site's is that within a sphere whose radius is about 0.4 of its atom's shortest bond.", "In our tests on oxides, the gap in r²SCAN with a U missed measured ones by 0.5 eV on average, and was about as often too wide as too narrow."], "caution": "Some of these results are doubtful; see the notes after them.", "structure": {"cell": {"a": 7.984, "b": 5.127, "c": 7.693, "beta": 95.08}, "sites": [["Ba", "2a", 0, 0, 0], ["Mn", "2c", 0, 0, 0.5], ["P", "4i", 0.3703, 0, 0.6955], ["O", "4i", 0.2313, 0, 0.5466], ["O", "4i", 0.3175, 0, 0.8798], ["O", "8j", 0.0172, 0.2546, 0.3227]], "relaxed_in": "r²SCAN+U (U = 1.7 eV on Mn)", "starting_structure": "a calculated one, made by putting other elements into a structure from the Materials Project or the Crystallography Open Database and relaxing it with the learned potential PET-OMat"}, "values": {"magnetic_order": "antiferromagnetic", "kind_of_order_is_decided_in_this_method": true, "net_moment_μB_per_formula_unit": 0.0, "site_moments_μB": {"Mn": [2.54, -2.54]}, "list_of_orders": [{"order": "the ground state's order (spins opposed in half of the Mn–Mn pairs at 4.74 Å and all at 7.69 Å)", "energy_meV_per_magnetic_atom": -5.3}, {"order": "spins opposed in half of the Mn–Mn pairs at 4.74 Å and none at 7.69 Å", "energy_meV_per_magnetic_atom": -5.2}, {"order": "spins opposed in all of the Mn–Mn pairs at 4.74 Å and all at 7.69 Å", "energy_meV_per_magnetic_atom": -1.0}, {"order": "spins opposed in all of the Mn–Mn pairs at 4.74 Å and none at 7.69 Å", "energy_meV_per_magnetic_atom": -0.8}, {"order": "parallel spins", "energy_meV_per_magnetic_atom": 0}]}, "ground_state": {"method": "r²SCAN+U", "program": "dft", "energy_above_hull_meV_per_atom": 0}, "notes_on_the_results": {"notes": ["By their coarse meshes of k-points, the list's energies can be several meV off.", "Spins are opposed in half of the Mn–Mn pairs at 4.74 Å and in all at 5.13 Å. The spins form alternating (1 1 −1) layers, 3.8 Å apart.", "This is the lowest state found from seven collinear starts. The list's distances and energies, per Mn, are from rougher runs with fewer k-points, on the structure relaxed from parallel spins. With the full k-points, and relaxed only where that promised a gain, this state lies 5.3 meV per Mn below parallel spins. Relaxing this order promised next to no gain, so its structure is the one to which the parallel start relaxed. The list leaves out further states, from −0.2 up."]}}